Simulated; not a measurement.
{"formula": "MnSe2O5", "space_group": "C2/c", "property": "surface energy and band edges", "of": {"face": "(1 1 -1)", "termination": "O, with Se at 0.33 Å beneath it as cut"}, "method": {"name": "r²SCAN+U (U = 1.7 eV on Mn) on a slab, with HSE06 for the band edges that are marked so", "program": "dft", "known_error": "Magnets with a gap are untested, and on ten faces of other crystals ionisation energies were on average 0.8 eV too low in r²SCAN and 0.4 eV off in HSE06, and up to 1.7 and 1.1 too low. No slab in those tests had a U."}, "notes": ["The slab was started in the crystal's magnetic order, and no other was tried at the face.", "The moments are sizes, for each element's outermost atoms, however deep those lie. Each is within a sphere whose radius is about 0.4 of its atom's shortest bond, so a change in that bond at the face changes the value by that alone.", "The cut breaks 4.4 Mn–O (2.22 Å) bonds per nm², for the two new faces together.", "With a U, the d or f electrons at a face may have several states, and no other was sought.", "The slab is bare and stoichiometric. A learned potential (PET-OMat) chose its cut and starting positions, from which r²SCAN+U relaxed it, with its middle held. A reconstruction may have been missed.", "The remaining notes are on the crystal's structure and ground state.", "In our tests on oxides of divalent Mn or Ni, the gap in r²SCAN with a U was mostly too narrow, by up to 1.8 eV.", "r²SCAN+U can choose the wrong magnetic order, or give one to a crystal that really has none."], "structure": {"cell": {"a": 8.039, "b": 10.951, "c": 5.881, "beta": 118.28}, "sites": [["Mn", "4e", 0, 0.0815, 0.25], ["Se", "8f", 0.1492, 0.3577, 0.1217], ["O", "4e", 0, 0.4203, 0.25], ["O", "8f", 0.154, 0.0663, 0.6712], ["O", "8f", 0.1901, 0.2146, 0.2282]], "relaxed_in": "r²SCAN+U (U = 1.7 eV on Mn)", "starting_structure": "a calculated one from the Materials Project", "slab": {"atoms": 128, "thickness_A": 20.1, "surface_cell": {"a": 7.38, "b": 12.43, "gamma": 97.6}}}, "values": {"surface_energy_J_per_m2": 0.21, "ionisation_energy_eV": 5.49, "electron_affinity_eV": 2.73, "ionisation_energy_hse06_eV": 6.05, "electron_affinity_hse06_eV": 2.33, "gap_at_face_eV": 2.76, "tensile_surface_stress_averaged_over_directions_N_per_m": 0.4, "outer_atoms_move_out_from_slab_middle_A": {"O": -0.1}, "moment_within_spheres_of_topmost_atoms_μB": {"Mn": 4.16}, "their_moment_within_spheres_in_the_crystal_μB": {"Mn": 4.26}}, "ground_state": {"method": "r²SCAN+U", "program": "dft", "energy_above_hull_meV_per_atom": 0, "magnetic_order": "antiferromagnetic"}, "run_times": {"this_property": ["The learned potential PET-OMat, first guess at the structure, which DFT may not use (32 atoms): 9 s on 4 vCPUs (AMD EPYC).", "The learned potential PET-OMat, screening and relaxations of candidate slabs, 4 runs: from 2.9 min (at most 96 atoms, 1 face) to 8.4 min (at most 200 atoms, 4 faces) on 16 vCPUs (AMD EPYC), summing to 22 min.", "r²SCAN+U relaxation in a fixed cell, 6 runs (spin-polarised, cell with vacuum): from 65 s (64 atoms, 4 k-points, 6 steps) to 3.0 min (128 atoms, 6 k-points, 5 steps) on 16 vCPUs (AMD EPYC), summing to 13 min.", "r²SCAN+U single point, 12 runs (spin-polarised): from 14 s (32 atoms, 30 k-points) to 2.4 min (128 atoms, 6 k-points, cell with vacuum) on 16 vCPUs (AMD EPYC), summing to 11 min.", "r²SCAN+U single point with band energies, 4 runs (spin-polarised): from 11 s (32 atoms, 18 k-points, bands at 1 k-point) to 5.2 min (128 atoms, 6 k-points, bands at 17 k-points, cell with vacuum) on 16 vCPUs (AMD EPYC), summing to 13 min.", "HSE06 single point with band energies (32 atoms, 18 k-points, bands at 4 k-points, spin-polarised): 1.7 min on 16 vCPUs (AMD EPYC).", "HSE06 single point, 3 runs (spin-polarised, cell with vacuum): from 2.1 min (64 atoms, 3 k-points) to 3.3 min (96 atoms, 2 k-points) on 16 vCPUs (AMD EPYC), summing to 8.7 min.", "Together these used 18 vCPU-hours.", "These runs were for 3 cuts of its faces together."]}}